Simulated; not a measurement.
{"formula": "MgHgSe2", "space_group": "R3m", "property": "electric field gradients and quadrupole couplings", "method": {"name": "r²SCAN+rVV10", "program": "dft", "known_error": "These runs use's own PAW data, which differ from the ground state's."}, "notes": ["The gradients are for atoms at rest. Vzz is the tensor's principal value of largest size. A coupling is the size of eQVzz/h, for the isotope's tabulated quadrupole moment Q (Stone, IAEA, INDC(NDS)-0833, 2021). A site's number counts its element's sites in the structure's order.", "Spin–orbit coupling is left out, which can move the gradients at and beside Hg. In our tests it moved some heavy elements' by next to nothing, and Bi's in Bi₂Se₃ by over half.", "We haven't compared a gradient at Hg with measurement, so the known error doesn't cover it.", "The remaining notes are on the crystal's structure and ground state.", "Without spin–orbit coupling, a narrow gap in r²SCAN+rVV10 of a compound of Sb, Te, Hg or Tl can be too wide as well as too narrow."], "structure": {"cell": {"a": 4.283, "c": 20.75}, "sites": [["Mg", "3a", 0, 0, 0], ["Hg", "3a", 0, 0, 0.4967], ["Se", "3a", 0, 0, 0.3685], ["Se", "3a", 0, 0, 0.8761]], "relaxed_in": "r²SCAN+rVV10", "starting_structure": "a calculated one from the Alexandria database"}, "values": {"sites": {"Mg": {"Vzz_1e21_V_per_m2": 0.25, "asymmetry": 0.0, "isotope": "25Mg", "quadrupole_coupling_size_MHz": 1.18, "highest_NQR_line_MHz": 0.355}, "Hg": {"Vzz_1e21_V_per_m2": -0.84, "asymmetry": 0.0, "Vzz_axis": "along c (towards a neighbouring Se)", "isotope": "201Hg", "quadrupole_coupling_size_MHz": 7.89, "highest_NQR_line_MHz": 3.95}, "Se1": {"Vzz_1e21_V_per_m2": 11.9, "asymmetry": 0.0}, "Se2": {"Vzz_1e21_V_per_m2": -11.2, "asymmetry": 0.0}}}, "ground_state": {"method": "r²SCAN+rVV10", "program": "dft", "energy_above_hull_meV_per_atom": 36, "magnetic_order": "none"}, "run_times": {"this_property": ["r²SCAN+rVV10 single point with electric field gradients (4 atoms, 392 k-points): 9 s on 4 vCPUs (Intel Xeon)."]}}